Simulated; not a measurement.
{"formula": "RbBr", "space_group": "Pm-3m", "property": "relaxed structure and formation energy", "method": {"name": "r²SCAN+rVV10", "program": "dft", "known_error": "On compounds with a large volume per atom in our tests, it missed measured formation enthalpies by 0.06 eV per atom and volumes by 1.7% on average. Its competing phases and elements may have used one too. Put on one zero, their energies agreed within 0.13 meV per atom in nine of ten, but about one magnetic run in fifty ended in another state."}, "notes": ["A learned potential took the relaxation's first steps, and DFT finished it. No distortion of lower symmetry was looked for, except any that an order of spins or orbitals brings, so the crystal may be unstable against one.", "The hull is built from a list of measured and predicted phases of these elements, in the same method. Most of those were relaxed by a learned potential and then loosely by DFT, which in a few left the potential's cell as it was.", "The formation energy is relative to bcc Rb and solid Br₂.", "The gap of a halide in r²SCAN+rVV10 is typically 25 to 35% too narrow, by our tests."], "structure": {"cell": {"a": 4.076}, "sites": [["Rb", "1a", 0, 0, 0], ["Br", "1b", 0.5, 0.5, 0.5]], "relaxed_in": "r²SCAN+rVV10", "before_relaxation": {"source": "a calculated one from the Materials Project", "space_group": "Pm-3m", "cell": {"a": 4.126}, "sites": [["Rb", "1a", 0, 0, 0], ["Br", "1b", 0.5, 0.5, 0.5]]}}, "values": {"formation_energy_eV_per_atom": -1.985, "energy_above_hull_meV_per_atom": 0, "cohesive_energy_eV_per_atom": 3.14, "band_gap_eV": 4.89, "gap_is_direct": false, "least_direct_gap_eV": 5.04, "density_g_per_cm3": 4.06, "volume_Å3_per_atom": 33.86, "magnetic_order": "none", "dimensions_of_bonding": 3, "is_polar": false, "nearest_neighbours_Å": {"Rb–Br": 3.53}, "neighbours": {"Rb": "8 Br at 3.53 Å [RbBr₈ cube]", "Br": "8 Rb at 3.53 Å"}, "lowest_mixture_of_other_formulas": [{"formula": "Rb6Br5", "space_group": "C2/m", "share_of_atoms": 0.786, "formation_energy_eV_per_atom": -1.772, "structure_is_from": "Alexandria"}, {"formula": "RbBr2", "space_group": "I4/mmm", "share_of_atoms": 0.214, "formation_energy_eV_per_atom": -1.295, "structure_is_from": "Alexandria"}], "energy_above_that_mixture_meV_per_atom": -315}, "measured": ["The measured bulk modulus is 16.3 GPa, extrapolated to zero pressure, where this structure is unstable, at 300 K, by x-ray diffraction under compression, on a polycrystal (Farla et al., Journal of Applied Physics, 2025).", "Measured on RbBr (rocksalt, Fm-3m): band gap 7.4 eV.", "Measured on RbBr (Fm-3m): cohesive energy 3.05 eV per atom.", "Measured on RbBr (Fm-3m): cohesive energy 140.8 kcal/mol.", "Measured on RbBr (Fm-3m): density 3.35 g/cm³ (single crystal, 300 K).", "Measured on RbBr (Fm-3m): density 3.36 g/cm³.", "Measured on RbBr (Fm-3m): formation enthalpy -389.2 kJ/mol (298 K).", "Measured on RbBr (Fm-3m): formation enthalpy -2.05 eV/atom (298 K).", "Measured on RbBr (Fm-3m): formation enthalpy -389 kJ/mol, or -2.02 eV/atom (298 K).", "Measured on RbBr (Fm-3m): volume 40.65 Å³/atom (diffraction)."], "notes_on_the_results": {"notes": ["Another structure of this formula, a measured one (COD 9009737) in space group Fm-3m, lies 3 meV per atom above the crystal, which counts as a tie, and its volume is about 18% larger.", "The relaxed crystal is itself among the listed phases, one from the Materials Project, and the Materials Project or the COD lists a sample in its space group.", "No moments survive from a start with parallel spins.", "The band gap is indirect, from M to Γ. The least direct gap lies at Γ."]}, "run_times": {"relaxation_and_ground_state": ["r²SCAN+rVV10 single point, 2 runs (2 atoms): 4 s (9×9×9 k-mesh) and 5 s (128 k-points, spin-polarised) on 4 vCPUs (AMD EPYC).", "r²SCAN+rVV10 relaxation (2 atoms, 128 k-points, 5 steps): 6 s on 4 vCPUs (AMD EPYC).", "r²SCAN+rVV10 single point with band energies, 2 runs (2 atoms, 128 k-points): 4 s (bands at 12 k-points) and 5 s (bands at 49 k-points) on 4 vCPUs (AMD EPYC).", "Together these used 96 vCPU-seconds."]}}